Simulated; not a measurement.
{"formula": "CsCeNb2O7", "space_group": "P4/mmm", "property": "magnetic ordering temperature, exchange couplings and magnons", "method": {"name": "r²SCAN+U (U = 1 eV on Ce) fit to collinear orders' energies, with a classical Monte Carlo", "program": "The DFT code and UppASD 6.0.2", "known_error": "Our tests had too few crystals with such spins to give its error."}, "notes": ["The couplings are from the energies of collinear orders, with the relaxed crystal held. 10 runs were made, in cells of up to 22 atoms. The k-meshes have 60 to 64 points.", "The Curie–Weiss temperature is much rougher than an ordering temperature, and can have the wrong sign where couplings compete.", "With the same couplings, quantum spins S would have mean-field and Curie–Weiss temperatures (S + 1)/S times as large as these classical ones.", "With a U the couplings and magnons may still be too strong. Classical spins order too low, which can hide that in the temperature.", "The remaining notes are on the crystal's structure and ground state.", "In our tests on UO₂, CeO₂ and CeF₃, the gap in r²SCAN+U was about 1 to 3 eV too narrow (against the measured gaps in Chen and Kaltsoyannis, J. Phys. Chem. C 126, 11426, 2022; Lukens et al., Chemical Science, 2023; and Itoh et al., Journal of Luminescence, 2009).", "r²SCAN+U can choose the wrong magnetic order, or give one to a crystal that really has none."], "caution": "Some of these results are doubtful; see the notes after them.", "values": {"neel_temperature_K": null}, "structure": {"cell": {"a": 3.899, "c": 11.318}, "sites": [["Cs", "1a", 0, 0, 0], ["Ce", "1b", 0, 0, 0.5], ["Nb", "2h", 0.5, 0.5, 0.3018], ["O", "1d", 0.5, 0.5, 0.5], ["O", "2h", 0.5, 0.5, 0.145], ["O", "4i", 0, 0.5, 0.3392]], "relaxed_in": "r²SCAN+U (U = 1 eV on Ce)", "starting_structure": "a calculated one from the Alexandria database"}, "ground_state": {"method": "r²SCAN+U", "program": "dft", "energy_above_hull_meV_per_atom": 22, "magnetic_order": "antiferromagnetic"}, "notes_on_the_results": {"notes": ["Because of the f moments of Ce, none of the figures below is given as a value.", "They are fitted to E = −Σ J e·e over pairs of unit vectors, so a positive J favours parallel spins. There are 3 couplings, out to 11.3 Å, which take in those of longer bonds. Of the couplings, 1 is too small to tell from none, and taken as none. The fit has no separate term for one bond within that reach, at 7.80 Å, so its coupling is either missing or taken in by others. The model lacks a coupling between spins two steps apart along a row of neighbours, at 7.8 Å, which no order in a merely doubled cell can show. The fit misses the energies by 0.00 meV per spin, where those energies span 1.7 meV per spin. The spins are Ce 1.0 μB, by the orders' net moments. Spin–orbit coupling is left out, and the functional describes the f moments of Ce badly, so what follows may be far from the truth.", "The chief couplings in meV, each with the first atom's number of such neighbours and how their spins lie: Ce–Ce −0.44 (4 at 3.90 Å, opposed), −0.02 (4 at 5.51 Å, parallel).", "All of one atom's couplings add up to: Ce +1.65 meV. In such a sum each counts as positive where it favours this order. In the model, parallel spins lie 1.7 meV per spin above this order, with the structure held.", "In the model this order is stable against every small turn, so no spiral, canting or other order lies lower. But the coupling that the model lacks, two steps along a row, can turn such an order into a spiral, and usually lowers the ordering temperature. So a spiral isn't ruled out for the crystal.", "In a classical Monte Carlo (UppASD) it orders at 2.5 K, against 6.4 K in mean field. In one direction its order has next to no stiffness, since its layers or chains are hardly coupled or since couplings cancel, and a lone layer or chain of such spins never quite orders. So the Monte Carlo's figure is only an estimate: the temperature at which the order spreads across the finite sample that was simulated, or across one of its layers. Whether and where the real crystal orders would depend on its anisotropy and on quantum fluctuations, which are left out. The Curie–Weiss temperature is −7.1 K for these classical spins.", "Magnons, by UppASD's linear spin-wave theory without anisotropy: their band is 3.3 meV wide, and long waves travel at 1.4 km/s in the fastest direction. The long waves' speed in the slowest direction couldn't be settled."]}, "run_times": {"this_property": ["r²SCAN+U single point, 6 runs (22 atoms, 64 k-points, spin-polarised): 61 to 94 s each on 4 vCPUs (Intel Xeon), summing to 8.3 min.", "r²SCAN+U single point, 4 runs (22 atoms, 60 k-points, spin-polarised): 16 to 35 s each on 16 vCPUs, summing to 97 s.", "UppASD, classical Heisenberg Monte Carlo temperature scan with the model's ground state and spin waves (2 spins and 8 couplings per cell, supercells of some thousands of spins): 32 s on 16 vCPUs (AMD EPYC).", "Together these used 68 vCPU-minutes."]}}